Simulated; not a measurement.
{"formula": "CsV4Se8O24Cl", "space_group": "I4", "property": "effective masses", "method": {"name": "r²SCAN+U without spin–orbit coupling or phonons, as the bare bands' conductivity masses, averaged over each edge's carriers at 300 K", "program": "The DFT code and BoltzTraP2 26.3.1"}, "notes": ["A carrier's mass is the harmonic mean over directions.", "The distance to the next band is the least at one k-point, among the states within 0.1 eV of the edge.", "A density-of-states mass is that of one band with both spins which would hold as many carriers.", "The moments are held in their order, which a real crystal may have lost at 300 K. Another order, even of nearly the same energy, can halve or double a heavy mass.", "These masses can depend strongly on the U, and with the same U two codes differed by a quarter in one of our tests. Real carriers in such a crystal may hop as small polarons, which are left out.", "Coordinates of k are in the reciprocal axes of the conventional cell.", "The remaining notes are on the crystal's structure and ground state.", "r²SCAN+U can choose the wrong magnetic order, or give one to a crystal that really has none.", "A U can give moments to a compound with one d electron that really has none, as it does the metal SrVO₃, and VO₂, whose ions really pair."], "caution": "Some of these results are doubtful; see the notes after them.", "values": {"electron_mass_mₑ": 4.9, "electron_masses_by_direction_mₑ": {"in the ab plane": 28, "along c": 1.9}, "electron_density_of_states_mass_mₑ": 4.6, "effective_density_of_conduction_states_at_300_K_per_cm3": 2.5e+20, "conduction_bottom_at": "zone-boundary point k = (1, 0, 0)", "distance_to_the_next_conduction_band_of_its_spin_eV": 0.0, "distance_to_the_conduction_bottom_of_the_other_spin_eV": 0.59, "hole_mass_mₑ": 26, "hole_masses_by_direction_mₑ": {"in the ab plane": 22, "along c": 41}, "hole_density_of_states_mass_mₑ": 7.2, "effective_density_of_valence_states_at_300_K_per_cm3": 4.9e+20, "valence_top_at": "zone-boundary point k = (1, 0, 0)", "distance_to_the_next_valence_band_of_its_spin_eV": 0.0, "distance_to_the_valence_top_of_the_other_spin_eV": 1.3}, "structure": {"cell": {"a": 12.937, "c": 7.086}, "sites": [["Cs", "2a", 0, 0, 0.0025], ["V", "8c", 0.2432, 0.2536, 0.7889], ["Se", "8c", 0.0329, 0.2305, 0.5068], ["Se", "8c", 0.0532, 0.6581, 0.008], ["Cl", "2a", 0, 0, 0.5019], ["O", "8c", 0.0395, 0.3763, 0.5098], ["O", "8c", 0.1021, 0.7207, 0.1954], ["O", "8c", 0.1044, 0.7212, 0.8224], ["O", "8c", 0.1065, 0.2055, 0.6959], ["O", "8c", 0.1092, 0.2078, 0.3196], ["O", "8c", 0.2101, 0.2742, 0.0094]], "relaxed_in": "r²SCAN+U (U = 1 eV on V)", "starting_structure": "a measured one from the Crystallography Open Database"}, "ground_state": {"method": "r²SCAN+U", "program": "dft", "energy_above_hull_meV_per_atom": 0, "magnetic_order": "ferromagnetic", "kind_of_order_is_decided_in_this_method": false}, "notes_on_the_results": {"notes": ["The gap of these bands, 1.76 eV, is well under HSE06's, 3.33, but HSE06 can overstate the gaps of such compounds, so either may be the nearer.", "The remaining notes are on the crystal's structure and ground state.", "The magnetic order is undecided, since the lowest states are too close to rank with confidence.", "The gap depends on the order: in r²SCAN+U and on the same k-points, another state, with opposed spins and no net moment, has a gap that is 0.05 eV wider."], "on_the_method": {"known_error": "We have no test on magnets or on bands as narrow as its electrons' and holes', whose masses depend strongly on the functional and the U, and whose real carriers often hop as small polarons."}}, "run_times": {"this_property": ["r²SCAN+U single point with band energies, 5 runs (38 atoms, 80 k-points, spin-polarised): from 68 s (bands at 18 k-points) to 8.4 min (bands at 320 k-points) on 16 vCPUs (AMD EPYC), summing to 22 min.", "BoltzTraP2, band interpolation and Boltzmann transport (38 atoms, 9 bands, 133 irreducible k-points): 4 s on 4 vCPUs (AMD EPYC).", "Together these used 5.8 vCPU-hours."]}}